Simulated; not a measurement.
{"molecule": "Mo(EtCp)H2", "what": "The cross section and rate for the ionisation of (ethylcyclopentadienyl)dihydridomolybdenum by electrons, with its polarisability, in the gas", "formula": "C7H11Mo", "ligands": {"EtCp": "ethylcyclopentadienyl"}, "about": "Each species is calculated as one molecule in vacuum, in its lowest form found. Molecules are chosen to fill series, and some have never been made.", "series": ["The ions of MoH2X, in the gas", "The ions of Mo(EtCp)ₙH2, in the gas", "The ions of Mo(EtCp)₃₋ₙHₙ, in the gas", "The ions of Mo(EtCp)Hₙ, in the gas"], "method": {"structure": "The lowest form found of the neutral, a quartet, from starts that the learned potential OrbMol-v2 proposed. It was relaxed in ωB97X-D3(BJ), in PySCF.", "cross_section": "The binary-encounter-Bethe (BEB) model of Kim and Rudd (Phys. Rev. A 50, 3954), a formula with no fitted constant, on the binding and kinetic energies of Hartree–Fock orbitals from PySCF 2.15.1. Those are in def2-TZVP. The level with the largest share (66%) of the orbital that ωB97X-D3(BJ)'s ion lacks is moved to ωB97M-V's vertical ionisation energy, as is any that lies above that, and the others keep Hartree–Fock's energies, which are often too deep. The rates depend strongly on those levels, so they're rougher than the peak. It's the total over all the ions that a collision gives, but leaves out excitation followed by autoionisation. Orbitals of like energies are listed together. Atoms beyond Ne have that basis uncontracted, and SBKJC core potentials, after Huo and Kim (Chem. Phys. Lett. 319, 576). Ionisation from those cores is left out.", "on_G₀W₀'s_levels": "The same sum, on ωB97X-D3(BJ)'s orbitals in that basis, with their binding energies from PySCF's G₀W₀ (density-fitted, by analytic continuation), and with no level moved. Each estimates a band of the photoelectron spectrum, without spin–orbit coupling, though beyond about 20 eV a real band often breaks up into satellites. Levels that DFT puts deeper than 40 eV only keep DFT's energies, and are marked so. A level's make-up is Löwdin's, in the free atoms' orbitals. Each spin has levels of its own, which only roughly stand for the ion's multiplets.", "dipole_and_polarisability": "ωB97M-V without its VV10 term, in PySCF, with all electrons in x2c-TZVPPall and diffuse functions. The polarisability is the electronic part alone, from the dipole in small static fields."}, "checks_against_measurements": ["On 1 measured peak cross section of a transition metal's compound, BEB on Hartree–Fock's levels is off by 0.30 Å² (2.0%), but that is too few to judge. BEB on G₀W₀'s levels is off by 9.7%.", "The rates, and the cross sections away from the peak, aren't checked.", "On 23 measured first photoelectron bands of transition metals' compounds (mostly closed shells), G₀W₀ is off by a mean of 0.25 eV (2.6%) and at most 0.7 eV, which passes the limit of 5% that was set beforehand. Their deeper levels aren't checked.", "On 16 measured polarisabilities (of hydrides, halides, three metallocenes and OsO4), ωB97M-V is off by a mean of 0.31 Å³ (3.6%), which passes the limit of 6% that was set beforehand, as do its trends. It had no case like this one, so this counts as unchecked."], "vertical_ionisation_energy_eV": {"ωB97M-V": 7.59, "PBE0-D3(BJ)": 7.56, "r²SCAN-D4": 7.52, "B2GP-PLYP-D3(BJ)": 7.51, "CCSD(T)": 7.6}, "Hartree–Fock_orbitals_[binding_eV,kinetic_eV,electrons]": [[8.9, 28.1, 1], [9.1, 31.0, 1, "moved to the ionisation energy"], [9.4, 27.0, 1], [9.8, 29.3, 1], [10.3, 35.1, 1], [10.6, 18.8, 1], [10.9, 26.5, 1], [11.0, 49.7, 2], [11.6, 31.6, 1], [11.6, 39.6, 1], [13.5, 32.4, 4], [14.0, 33.1, 2], [15.0, 34.6, 2], [15.2, 29.5, 2], [15.5, 33.2, 2], [15.8, 33.7, 2], [16.2, 30.1, 2], [17.0, 24.6, 2], [19.1, 31.0, 2], [20.4, 32.4, 2], [21.0, 35.3, 2], [23.3, 35.8, 2], [26.3, 40.1, 2], [27.0, 41.3, 2], [29.0, 36.7, 2], [32.7, 38.7, 2], [47.2, 50.9, 2], [48.2, 49.8, 1], [53.0, 49.7, 3], [79.6, 33.2, 1], [83.7, 32.6, 1], [306.2, 435.9, 14]], "BEB_cross_section_Å²": {"8 eV": 0.0513, "10 eV": 0.483, "12 eV": 1.61, "15 eV": 3.88, "20 eV": 8.41, "30 eV": 15.0, "50 eV": 20.2, "70 eV": 21.3, "100 eV": 20.7, "200 eV": 16.3, "500 eV": 9.57, "1000 eV": 5.8}, "its_peak": {"eV": 72, "Å²": 21.3}, "BEB_rate_coefficient_for_Maxwellian_electrons_m³_per_s": {"kT = 2 eV": {"value": 8.5e-16, "with_the_methods'_highest_and_lowest_ionisation_energies": [8.5e-16, 8.7e-16]}, "kT = 3 eV": {"value": 5.7e-15, "with_the_methods'_highest_and_lowest_ionisation_energies": [5.7e-15, 5.8e-15]}, "kT = 5 eV": {"value": 3.2e-14, "with_the_methods'_highest_and_lowest_ionisation_energies": [3.2e-14, 3.3e-14]}, "kT = 10 eV": {"value": 1.6e-13, "with_the_methods'_highest_and_lowest_ionisation_energies": [1.6e-13, 1.6e-13]}}, "on_G₀W₀'s_levels": {"G₀W₀_levels_[binding_eV,kinetic_eV,electrons,make-up]": [[7.7, 42.9, 1, "67% Mo 4d"], [8.0, 40.7, 1, "56% Mo 4d, 28% C 2p"], [8.5, 48.4, 1, "84% Mo 4d"], [9.0, 26.1, 1, "52% C 2p, 38% H 1s"], [9.4, 25.2, 1, "46% C 2p, 36% H 1s"], [9.4, 36.0, 1, "42% Mo 4d, 34% C 2p"], [9.8, 28.0, 1, "36% H 1s, 33% C 2p"], [9.8, 33.6, 1, "53% C 2p, 27% Mo 4d"], [10.3, 29.9, 1, "39% H 1s, 31% Mo 4d"], [10.3, 31.9, 1, "38% Mo 4d, 38% C 2p"], [10.8, 33.9, 1, "43% Mo 4d, 34% C 2p"], [12.6, 33.3, 4, "64% C 2p, 34% H 1s"], [13.0, 33.6, 2, "76% C 2p"], [13.7, 36.3, 2, "77% C 2p"], [14.0, 31.6, 4, "77% C 2p"], [14.4, 34.3, 2, "68% C 2p, 27% H 1s"], [14.9, 30.4, 2, "72% C 2p, 21% H 1s"], [15.7, 25.2, 2, "70% C 2p, 23% H 1s"], [17.3, 32.4, 2, "60% C 2p, 21% H 1s"], [18.2, 32.0, 2, "52% C 2p, 25% H 1s"], [18.6, 36.0, 2, "51% C 2p, 24% C 2s"], [20.7, 36.6, 2, "38% C 2s, 31% C 2p"], [22.9, 41.6, 4, "53% C 2s, 29% C 2p"], [25.0, 37.4, 2, "59% C 2s, 21% C 2p"], [27.6, 39.3, 2, "64% C 2s, 23% C 2p"], [43.5, 50.6, 2, "98% Mo 4p", "DFT's"], [44.2, 49.7, 1, "97% Mo 4p", "DFT's"], [46.1, 50.0, 3, "98% Mo 4p", "DFT's"], [71.2, 33.3, 1, "96% Mo 4s", "DFT's"], [73.0, 33.1, 1, "96% Mo 4s", "DFT's"], [280.2, 435.5, 14, "99% C 1s", "DFT's"]], "BEB_cross_section_Å²": {"8 eV": 0.035, "10 eV": 0.776, "12 eV": 2.4, "15 eV": 5.36, "20 eV": 10.8, "30 eV": 18.2, "50 eV": 23.7, "70 eV": 24.6, "100 eV": 23.7, "200 eV": 18.5, "500 eV": 10.8, "1000 eV": 6.49}, "its_peak": {"eV": 70, "Å²": 24.6}, "BEB_rate_coefficient_for_Maxwellian_electrons_m³_per_s": {"kT = 2 eV": 1.2e-15, "kT = 3 eV": 7.8e-15, "kT = 5 eV": 4.2e-14, "kT = 10 eV": 1.9e-13}, "agreement": "Its first level, at 7.67 eV, is 1% above ωB97M-V's vertical ionisation energy without its spin–orbit shift. Its peak is 16% above that on Hartree–Fock's levels, and its rate at kT = 3 eV is 37% above theirs."}, "in_ωB97M-V": {"dipole_moment_D": 3.65, "mean_polarisability_Å³": 18.1}, "atoms_in_ωB97X-D3(BJ)_Å": "Mo 0.000 0.000 0.000; C -2.233 -0.377 0.675; C -1.868 -1.253 -0.393; C -2.493 -1.288 -1.764; C -1.495 -1.544 -2.894; C -0.862 -2.149 0.113; C -0.588 -1.799 1.457; C -1.416 -0.684 1.793; H -2.975 0.418 0.613; H -3.011 -0.331 -1.931; H -3.272 -2.071 -1.766; H -2.006 -1.550 -3.869; H -0.720 -0.762 -2.918; H -0.989 -2.515 -2.777; H -0.384 -2.949 -0.450; H 0.141 -2.278 2.109; H -1.431 -0.170 2.755; H -0.267 1.464 -0.921; H 1.474 -0.411 -0.846", "run_times": ["ωB97X-D3(BJ) relaxations of a neutral species, with its vibrations, and its single points in four functionals and with spin–orbit coupling, and its ions at that structure, its Hartree–Fock orbitals and its dipole in small fields, in PySCF (19 atoms): 2,312 s on 8 vCPUs (Intel Xeon).", "ωB97X-D3(BJ) single points of a neutral and its cation, with the neutral's Hartree–Fock orbitals and G0W0 levels, in PySCF (19 atoms): 380 s on 8 vCPUs (AMD EPYC)."]}